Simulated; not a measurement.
{"formula": "MgCrSi2O6", "space_group": "C2/c", "property": "electric field gradients and quadrupole couplings", "method": {"name": "r²SCAN+U (U = 1 eV on Cr)", "program": "dft", "known_error": "In our tests on 74 crystals, none a known magnet or with a U, 83 quadrupole couplings lay typically 10% from the measured ones, but small ones can be far off, and in four salts with nearly degenerate d orbitals Fe's Mössbauer splittings were mostly 1.6 to 3 times too large."}, "notes": ["The gradients are for atoms at rest. Vzz is the tensor's principal value of largest size. A coupling is the size of eQVzz/h, for the isotope's tabulated quadrupole moment Q (Stone, IAEA, INDC(NDS)-0833, 2021). A site's number counts its element's sites in the structure's order.", "The gradients are those of the magnetic state, whose order, uneven filling of the orbitals or slight distortion can give a site a gradient or an asymmetry that the structure's symmetry forbids. Where it makes a site's atoms differ, the largest is given. An NQR line leaves out the hyperfine field of that order, which would split it.", "The remaining notes are on the crystal's structure and ground state.", "In our tests on oxides, the gap in r²SCAN with a U missed measured ones by 0.5 eV on average, and was about as often too wide as too narrow.", "r²SCAN+U can choose the wrong magnetic order, or give one to a crystal that really has none."], "caution": "Some of these results are doubtful; see the notes after them.", "structure": {"cell": {"a": 9.803, "b": 8.918, "c": 5.321, "beta": 110.48}, "sites": [["Mg", "4e", 0, 0.0953, 0.25], ["Cr", "4e", 0, 0.7335, 0.25], ["Si", "8f", 0.2041, 0.4109, 0.2281], ["O", "8f", 0.1201, 0.0866, 0.6525], ["O", "8f", 0.125, 0.2513, 0.1462], ["O", "8f", 0.144, 0.5043, 0.9426]], "relaxed_in": "r²SCAN+U (U = 1 eV on Cr)", "starting_structure": "a calculated one from the Alexandria database"}, "values": {"sites": {"Mg": {"Vzz_1e21_V_per_m2": -0.75, "asymmetry": 0.22, "Vzz_axis": "towards a neighbouring O", "isotope": "25Mg", "quadrupole_coupling_size_MHz": 3.6, "highest_NQR_line_MHz": 1.07}, "Cr": {"Vzz_1e21_V_per_m2": 4.73, "asymmetry": 0.85, "isotope": "53Cr", "quadrupole_coupling_size_MHz": 17.2, "highest_NQR_line_MHz": 9.56}, "Si": {"Vzz_1e21_V_per_m2": -3.36, "asymmetry": 0.31}, "O1": {"Vzz_1e21_V_per_m2": 4.57, "asymmetry": 0.34, "isotope": "17O", "quadrupole_coupling_size_MHz": 2.83, "highest_NQR_line_MHz": 0.83}, "O2": {"Vzz_1e21_V_per_m2": 4.72, "asymmetry": 0.93, "isotope": "17O", "quadrupole_coupling_size_MHz": 2.92, "highest_NQR_line_MHz": 0.781}, "O3": {"Vzz_1e21_V_per_m2": 8.03, "asymmetry": 0.23, "isotope": "17O", "quadrupole_coupling_size_MHz": 4.97, "highest_NQR_line_MHz": 1.48}}}, "ground_state": {"method": "r²SCAN+U", "program": "dft", "energy_above_hull_meV_per_atom": 43, "magnetic_order": "antiferromagnetic"}, "notes_on_the_results": {"notes": ["Where the asymmetry is near 1, Vzz's sign and axis say little.", "The remaining notes are on the crystal's structure and ground state.", "Another structure of this formula, one from the Materials Project in space group Pbca, lies 5 meV per atom below the crystal.", "The lowest calculated mixture of competing phases rests on the fitted energy of Cr, with which that metal's compounds are usually off by 0.1 eV for each of its atoms, and seldom by over 0.3. Alloys and other metal-rich compounds of Cr are left out in r²SCAN+U, and one of them might lower the mixture.", "The electrons with a U may settle in several states, and this is the lowest that a search found in this cell."]}, "run_times": {"this_property": ["r²SCAN+U single point with electric field gradients (20 atoms, 175 k-points, spin-polarised): 26 s on 16 vCPUs (AMD EPYC)."]}}